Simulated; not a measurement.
{"formula": "Sr4V2O4(Se2O5)(SeO3)4", "space_group": "Fdd2", "property": "each d shell's own U and V, and the gap and moments with them", "method": {"name": "linear response for U and V in r²SCAN, starting from the crystal as relaxed in r²SCAN", "program": "dft", "settings": {"element": "V"}, "run_in": "r²SCAN+U+V", "as_run": ["The DFT code calculated U and V by linear response in r²SCAN, without spin and with no atom moved, and repeated that until they were self-consistent."], "by_quantity": ["band gap: r²SCAN with its own U and V"], "in_general": "U, the repulsion within a d shell, and V, that with the ligands' p shells, come from their occupations' response to shifted levels, self-consistently in r²SCAN, on the ground state's structure and magnetic order. A U belongs to its functional and orbitals, here the 2+ ions'. Gaps missed measured ones by 0.4 eV on average in chlorides, bromides and chalcogenides, and 1 in oxides. MnF₂'s is over 3 eV too narrow. The DFT code calculates the states, their responses and each U and V. Our own scripts take means, gaps and orbitals' shares from its outputs, and the middle of any V that it gives only as a range.", "caveats": ["U and V are calculated, but the orbitals on which they act were chosen here partly for giving gaps nearer to some measured ones, perhaps including this crystal's."]}, "notes": ["The DFT code calculated U and V by linear response in r²SCAN, without spin and with no atom moved, and repeated that until they were self-consistent."], "structure": {"cell": {"a": 12.15, "b": 25.342, "c": 12.896}, "sites": [["Sr", "16b", 0.1076, 0.2142, 0], ["Sr", "16b", 0.1209, 0.3775, 0.9769], ["V", "16b", 0.1072, 0.1303, 0.2554], ["Se", "16b", 0.0992, 0.0617, 0.9579], ["Se", "16b", 0.1082, 0.4497, 0.7235], ["Se", "16b", 0.1233, 0.0235, 0.507], ["O", "8a", 0, 0, 0.44], ["O", "16b", 0.0156, 0.4236, 0.5312], ["O", "16b", 0.0339, 0.4056, 0.7978], ["O", "16b", 0.0388, 0.2131, 0.5551], ["O", "16b", 0.0474, 0.0524, 0.8367], ["O", "16b", 0.0585, 0.165, 0.1596], ["O", "16b", 0.0696, 0.0504, 0.6146], ["O", "16b", 0.0703, 0.1546, 0.3978], ["O", "16b", 0.0768, 0.2166, 0.802], ["O", "16b", 0.0808, 0.3279, 0.46], ["O", "16b", 0.0871, 0.3706, 0.1891]], "relaxed_in": "r²SCAN", "starting_structure": "a measured one from the Crystallography Open Database"}, "values": {"mean_U_by_linear_response_in_r²SCAN_in_eV": 6.57, "mean_V_to_the_ligands_by_linear_response_in_r²SCAN_in_eV": 1.45, "band_gap_by_r²SCAN+U+V_in_eV": 3.79, "band_gap_by_r²SCAN+U_with_its_own_U_and_no_V_in_eV": 3.58, "largest_moment_of_an_atom_by_r²SCAN+U+V_in_μB": 0}, "notes_on_the_results": {"notes": ["U: V 6.57 eV. V: V–O 1.57 eV at 1.63 Å and 1.36 eV at 2.02 Å, with 1.29 to 1.46 eV at lengths between.", "Raising the d levels of one V atom drives electrons out of its shell at 0.441 per eV with the potential held, and at 0.117 once the other electrons have responded. U is roughly the difference of those two rates' reciprocals.", "Occupations of the natural d orbitals, out of 1: V, 3.00 electrons, 0.39, 0.35, 0.29, 0.26, 0.21 of each spin.", "Band gap: U and V give 3.79 eV, the same U alone gives 3.58 eV, and plain r²SCAN gives 3.00 eV.", "Within 0.3 eV of the k-mesh's band edges, the valence band is 76% O p and 11% Se p, and the conduction band 53% Se p, 23% O p, 7% V d and 18% other orbitals. Here d is counted on the 2+ ions' orbitals, and the other orbitals are all the rest, such as s bands and the other cations' empty shells."]}, "run_times": {"this_calculation": ["r²SCAN+U+V self-consistent Hubbard parameters by DFPT with ground states and bands (66 atoms, 2 k-points, 2-point q-mesh): 40 min on 60 vCPUs (Intel Xeon)."]}}